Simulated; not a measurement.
{"formula": "SmScSi", "space_group": "I4/mmm", "property": "Bader charges", "method": {"name": "r²SCAN, with Bader's analysis of the density", "program": "our DFT code", "known_error": "In our tests on ten compounds of lanthanides with 4f in the core, our DFT code's charge on the lanthanide was 0.03 to 0.08 e higher than VASP's, and no other element's differed by more."}, "notes": ["A Bader charge is not an oxidation state: in a salt it's usually smaller, and in an alloy it also counts how the atoms share the space.", "Our own script averages the atoms' charges, and gives any maximum of the density on a bond between two like atoms of a non-metal or metalloid to those atoms.", "Electrons between the atoms, as in an electride, count as an atom's unless the density has a maximum there.", "The remaining notes are on the crystal's structure and ground state.", "Sm is calculated as trivalent, with its 4f electrons held in the core, so their moment and levels are left out. Its PAW file is pslibrary's, regenerated with an added f projector that was set by agreement with VASP.", "r²SCAN can give a metal moments that are too large, or that the real one lacks, and can choose the wrong order."], "caution": "Some of these results are doubtful; see the notes after them.", "values": {"mean_charges_e": {"Sm": 1.3, "Sc": null, "Si": -2.29}, "mean_basin_volumes_Å3": {"Sm": 22.2, "Sc": 14.7, "Si": 33.6}, "electrons_outside_the_atoms_per_formula_unit": null}, "structure": {"cell": {"a": 4.26, "c": 15.724}, "sites": [["Sm", "4e", 0, 0, 0.1776], ["Sc", "4c", 0, 0.5, 0], ["Si", "4e", 0, 0, 0.3765]], "relaxed_in": "r²SCAN", "starting_structure": "a measured one from the Crystallography Open Database"}, "ground_state": {"method": "r²SCAN", "program": "our DFT code", "energy_above_hull_meV_per_atom": 0, "magnetic_order_without_4f_moments": "ferromagnetic"}, "notes_on_the_results": {"notes": ["The density has maxima away from the nuclei, whose 0.11 electrons per formula unit belong to no atom.", "Some are so faint that a small change of the density could remove them. Sc has +1.10 e with them and about +0.99 without, so its charge is not settled."]}, "run_times": {"this_property": ["Our DFT code, r²SCAN single point with Bader charges (6 atoms, 784 k-points, spin-polarised): 56 s on 4 vCPUs (AMD EPYC)."]}}